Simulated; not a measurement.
{"formula": "MoTe2", "space_group": "R3m", "property": "orbital make-up of the electronic states", "method": {"name": "r²SCAN+rVV10, with Löwdin's projections of the states", "program": "our DFT code", "known_error": "In our tests on 61 crystals, our DFT code and VASP agreed within 0.05 eV on a centre and 1 point on a share nine times in ten, but another choice of orbitals often changes a share by 10 to 60% of itself, and typically moves a centre by 0.1 eV, or by 0.3 for an early metal's d and 0.7 for a metal's p."}, "notes": ["Our DFT code projects the states on free atoms' orbitals, made orthogonal by Löwdin's method, and our own script averages over energy, so counts and shares are approximate.", "A shell's centre is the mean energy of the middle 80% of its filled states, over all its element's atoms, and its marks are the means around their 10% and 90% points. Its count includes its share of the bonds, so a formally empty shell has one too.", "Energies are from the valence-band top, and states are counted down to −17 eV. A shell may have gaps between its marks, so its centre is a mean and needn't be a level. Weight in a distant band can pull a mark far out, and the centre too.", "The shares of the highest filled and the lowest empty state are means over any states that are degenerate with them. Those within 0.3 eV can differ, since a flatter band nearby can outweigh that state.", "The rest of the states lies in shells that aren't named, such as most elements' outer s, or in no orbital, as between the atoms. Most metals' empty p shells aren't projected on, so their neighbours' counts and shares take in part of that weight.", "These states are calculated without spin–orbit coupling, which would split Te 5p.", "The remaining notes are on the crystal's structure and ground state.", "Without spin–orbit coupling, a narrow gap in r²SCAN+rVV10 of a compound of Sb, Te, Hg or Tl can be too wide as well as too narrow."], "structure": {"cell": {"a": 3.546, "c": 21.336}, "sites": [["Mo", "3a", 0, 0, 0], ["Te", "3a", 0, 0, 0.2494], ["Te", "3a", 0, 0, 0.4174]], "relaxed_in": "r²SCAN+rVV10", "starting_structure": "a calculated one from the Alexandria database"}, "values": {"filled_shells": {"Mo 4d": {"electrons_per_atom": 5.4, "centre_eV": -2.32, "lower_mark_eV": -6.1, "upper_mark_eV": -0.6}, "Te 5s": {"electrons_per_atom": 1.8, "centre_eV": -11.35, "lower_mark_eV": -12.4, "upper_mark_eV": -7.0}, "Te 5p": {"electrons_per_atom": 4.1, "centre_eV": -3.09, "lower_mark_eV": -5.2, "upper_mark_eV": -1.0}}, "shares_within_0.3_eV_of_the_valence_band_top_percent": {"Mo 4d": 60, "Te 5p": 35, "Te 5s": 3, "the rest": 2}, "shares_within_0.3_eV_of_the_conduction_band_bottom_percent": {"Mo 4d": 71, "Te 5p": 22, "Te 5s": 2, "the rest": 5}, "shares_of_the_highest_filled_state_percent": {"Mo 4d": 68, "Te 5p": 24, "Te 5s": 6, "the rest": 2}, "shares_of_the_lowest_empty_state_percent": {"Mo 4d": 61, "Te 5p": 30, "Te 5s": 3, "the rest": 5}}, "ground_state": {"method": "r²SCAN+rVV10", "program": "our DFT code", "energy_above_hull_meV_per_atom": 0, "magnetic_order": "none"}, "run_times": {"this_property": ["Our DFT code, r²SCAN+rVV10 single point with density of states (3 atoms, 10×10×10 k-mesh, 18×18×18 k-mesh for the density of states): 15 s on 16 vCPUs (AMD EPYC)."]}}